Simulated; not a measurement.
{"formula": "KCuBr2F", "space_group": "P2_1/m", "property": "magnetic ordering temperature, exchange couplings and magnons", "method": {"name": "r²SCAN+U+rVV10 (U = 3 eV on Cu) fit to collinear orders' energies, with a classical Monte Carlo", "program": "The DFT code and UppASD 6.0.2", "known_error": "Our tests had too few crystals with such spins to give its error."}, "notes": ["The couplings are from the energies of collinear orders, with the relaxed crystal held. 15 runs were made, in cells of up to 20 atoms. The k-meshes have 18 to 36 points.", "The magnons are from linear spin-wave theory without anisotropy.", "Without a U, this fit gave KCuF₃ five times its measured temperature, so with spins on Cu its temperatures may be far too high.", "The Curie–Weiss temperature is much rougher than an ordering temperature, and can have the wrong sign where couplings compete.", "A coupling's neighbours are the number of such pairs that an atom of its first site has, on average.", "With the same couplings, quantum spins S would have mean-field and Curie–Weiss temperatures (S + 1)/S times as large as these classical ones.", "With a U the couplings and magnons may still be too strong. Classical spins order too low, which can hide that in the temperature.", "The remaining notes are on the crystal's structure and ground state.", "In our tests on five chlorides and bromides, the gap in r²SCAN with a U was up to 1.5 eV too narrow. We have tested no fluoride, whose gap may be several eV too narrow.", "r²SCAN+U+rVV10 can choose the wrong magnetic order, or give one to a crystal that really has none."], "caution": "Some of these results are doubtful; see the notes after them.", "values": {"neel_temperature_K": 24, "mean_field_temperature_K": 42, "curie_weiss_temperature_K": 23, "model_keeps_the_order": true, "magnon_bandwidth_meV": 34, "fastest_magnon_speed_km_per_s": 5.5, "slowest_magnon_speed_km_per_s": 1.3, "mean_spins_with_what_they_induce_μB": {"Cu": 1.0}, "chief_couplings": [{"pair": "Cu–Cu", "distance_Å": 3.89, "neighbours": 2, "spins": "parallel", "J_meV": 1.22}, {"pair": "Cu–Cu", "distance_Å": 4.17, "neighbours": 2, "spins": "parallel", "J_meV": 2.99}, {"pair": "Cu–Cu", "distance_Å": 6.05, "neighbours": 2, "spins": "opposed", "J_meV": -1.19}, {"pair": "Cu–Cu", "distance_Å": 7.17, "neighbours": 2, "spins": "opposed", "J_meV": -0.1}]}, "structure": {"cell": {"a": 7.01, "b": 4.171, "c": 8.151, "beta": 106.79}, "sites": [["K", "2e", 0.1161, 0.25, 0.3256], ["Cu", "2e", 0.3672, 0.25, 0.7981], ["Br", "2e", 0.6065, 0.25, 0.3734], ["Br", "2e", 0.7086, 0.25, 0.957], ["F", "2e", 0.0954, 0.25, 0.696]], "relaxed_in": "r²SCAN+U+rVV10 (U = 3 eV on Cu)", "starting_structure": "a calculated one from the Alexandria database"}, "ground_state": {"method": "r²SCAN+U+rVV10", "program": "dft", "energy_above_hull_meV_per_atom": 47, "magnetic_order": "antiferromagnetic"}, "notes_on_the_results": {"notes": ["They are fitted to E = −Σ J e·e over pairs of unit vectors, so a positive J favours parallel spins. There are 6 couplings, out to 7.2 Å, which take in those of longer bonds. Of the couplings, 2 are too small to tell from none, and taken as none. The fit has no separate term for one bond within that reach, at 7.06 Å, so its coupling is either missing or taken in by others. The fit misses the energies by 0.12 meV per spin, where those energies span 8.4 meV per spin. So large a misfit could hide weak couplings that matter, so the results are rough.", "All of one atom's couplings add up to: Cu +11.0 meV. In such a sum each counts as positive where it favours this order. In the model, parallel spins lie 2.6 meV per spin above this order, with the structure held.", "In the model this order is stable against every small turn, so no spiral, canting or other order lies lower.", "In one direction its order has next to no stiffness, since its layers or chains are hardly coupled or since couplings cancel, and a lone layer or chain of such spins never quite orders. So the Monte Carlo's figure is only an estimate: the temperature at which the order spreads across the finite sample that was simulated, or across one of its layers. Whether and where the real crystal orders would depend on its anisotropy and on quantum fluctuations, which are left out.", "The remaining notes are on the crystal's structure and ground state.", "The crystal's relaxation moved far from the starting structure."]}, "run_times": {"this_property": ["r²SCAN+U+rVV10 single point, 13 runs (20 atoms, spin-polarised): from 9 s to 18 s (both of those: 24 k-points) on 16 vCPUs (Intel Xeon), summing to 2.5 min.", "r²SCAN+U+rVV10 single point, 2 runs (10 atoms, 36 k-points, spin-polarised): 18 to 26 s each on 4 vCPUs (Intel Xeon).", "UppASD, classical Heisenberg Monte Carlo temperature scan with the model's ground state and spin waves (4 spins and 16 couplings per cell, supercells of some thousands of spins): 25 s on 16 vCPUs (AMD EPYC).", "Together these used 50 vCPU-minutes."]}}